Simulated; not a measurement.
{"material": "YRh on GaN(000-1)", "family": "contacts to nitride semiconductors", "design": {"semiconductor": "GaN", "face": "(000-1)", "contact": "YRh"}, "name": "YRh on GaN(000-1)", "semiconductor": "GaN", "semiconductor_face": "(000-1)", "contact": "YRh", "contact_structure": "relaxed from COD 2310893", "contact_space_group": "Pm-3m", "spin": "none, so any magnetic order is left out", "terminating_element": null, "segregated_element": null, "method": "Periodic cells of alternating semiconductor and contact, each with two interfaces and its own orientation of the contact, which takes the strain. The learned potential PET-MAD chose each cell's endings and arrangement. Our DFT code then relaxed all but the semiconductor's middle in r²SCAN (PAW, 480 eV). A barrier joins r²SCAN's Fermi level to the bulk's HSE06 band edges through the electrostatic potential in that middle, with spin–orbit coupling in the valence edge. It is the named face's, and the interface energy is the mean of that face's and the opposite one's. The interface energy is against the bulk semiconductor and the strained contact, whose strain energy is the learned potential's, at the chemical potentials given, which are in the middle of any range that is left free, and against the pure element for any added atoms. That with no reservoir has each cell at the potentials that favour it least, of those that the two crystals allow. A relaxation has settled once its forces are under 0.12 eV/Å and the next step promises under 0.03 eV, or once they are under 0.35 eV/Å and two steps have gained under 0.03 eV.", "check_against_measurements": {"summary": "This method failed its comparison with measurements on such contacts. Against published electron barriers of 13 contacts on GaN and AlN, it was 1.16 eV off (root mean square), though studies of n-type and p-type layers differ by more than that among themselves. Within one study, the difference between two contacts was 1.00 eV off, which is worse than the 0.42 eV of predicting none. AlGaN₂, BN, most compounds and interface energies are unchecked. That comparison came before the search was made to favour stoichiometric faces, and a rerun of most of its cases was still worse than predicting none. The calculated gaps of GaN and AlN are 3.15 and 5.61 eV, against a measured 3.43 (Liu et al., MRS Proceedings) and 6.02 (Physical Review B 82, 075208, 2010). So these values are this method's, and aren't known to be a real contact's.", "properties": {}}, "notes": ["on this polar face the barrier is rough, as the potential's slope in the semiconductor's middle is followed in a straight line to the face", "every interface is clean and at 0 K; the search lets the outer 3 to 4 Å of each crystal mix, which for a reactive metal can take up most or all of the contact, as that may be only 11 Å thick", "the search is short and can miss the lowest arrangement, and the barriers have no image lowering or band bending", "the k-mesh is shifted to leave out the zone's centre, so states at a band's very edge aren't sampled; a negative barrier means that the Fermi level lies in the band, and its size is rough", "VASP supplied the band edges' small steps from the k-mesh to the true extrema, and the spin–orbit shift", "in choosing the cells, any more or less N than a stoichiometric face has was priced at whichever end of the semiconductor's range of chemical potentials favours it least", "the search could add or remove outer atoms, so the element that meets the contact needn't be the one that usually ends this face"], "caution": "Some of these results are doubtful; see the notes after them.", "electron_barrier_eV": 1.28, "hole_barrier_eV": 1.87, "hse06_band_gap_eV": 3.15, "interface_energy_J_per_m2": 0.9, "interface_energy_with_no_reservoir_J_per_m2": 1.44, "values_are": "means over the cells", "cells_without_a_result": 0, "barrier_standard_error_eV": 0.27, "barrier_standard_error_is": "from the 0.27 eV by which such a contact's cells usually scatter", "chemical_potentials_against_the_elements_eV": {"Ga": -0.65, "N": -0.65, "Y": -0.89, "Rh": -0.89}, "cells": [{"contact_face": "(111)", "contact_strains_percent": [0.8, 0.8], "area_angstrom2": 61.6, "formula": "Ga62N63Rh18Y22", "electron_barrier_eV": 1.28, "hole_barrier_eV": 1.87, "interface_energy_J_per_m2": 0.9, "rough_electron_barrier_at_the_opposite_face_eV": 0.39, "k_mesh": [4, 4, 1], "largest_force_eV_per_angstrom": 0.054, "relaxation_settled": true, "thickest_mixed_layer_angstrom": 2.0, "contact_atoms": 40, "contact_atoms_over_3.6_angstrom_from_the_semiconductors": 26, "structure_from_the_learned_potential": {"lattice_angstrom": [[6.377, 5.523, 0.0], [-7.971, 2.761, 0.0], [-0.992, 0.163, 37.325]], "species": ["Rh", "Rh", "Rh", "Y", "Y", "Y", "Rh", "Rh", "Rh", "Ga", "Y", "Y", "Y", "Ga", "Ga", "N", "N", "N", "Ga", "N", "N", "N", "N", "Ga", "Ga", "Ga", "Ga", "Ga", "Ga", "N", "Ga", "N", "N", "N", "N", "N", "N", "Ga", "Ga", "Ga", "Ga", "Ga", "Ga", "Ga", "Ga", "Ga", "Ga", "N", "N", "N", "N", "N", "N", "N", "Ga", "Ga", "Ga", "Ga", "Ga", "Ga", "Ga", "N", "N", "N", "N", "N", "N", "N", "Ga", "Ga", "Ga", "Ga", "Ga", "Ga", "Ga", "N", "N", "N", "N", "N", "N", "N", "Ga", "Ga", "Ga", "Ga", "Ga", "Ga", "Ga", "N", "N", "N", "N", "N", "N", "N", "Ga", "Ga", "Ga", "Ga", "Ga", "Ga", "Ga", "N", "N", "N", "N", "N", "N", "N", "Ga", "Ga", "Ga", "Ga", "Ga", "Ga", "Ga", "N", "N", "N", "N", "N", "N", "N", "Ga", "Ga", "Ga", "Ga", "Ga", "Ga", "N", "N", "N", "N", "N", "N", "N", "Y", "Y", "Y", "Y", "Rh", "Rh", "Rh", "Y", "Y", "Y", "Rh", "Rh", "Rh", "Y", "Y", "Y", "Rh", "Rh", "Rh", "Y", "Y", "Y", "Rh", "Rh", "Rh", "Y", "Y", "Y"], "cartesian_positions_angstrom": [[1.534, 4.425, -15.599], [-3.263, 3.517, -15.662], [-1.652, 8.143, -15.475], [-1.097, 5.392, -14.568], [3.601, 6.21, -14.622], [-5.883, 4.46, -14.471], [1.023, 6.95, -13.196], [-3.661, 6.305, -13.475], [-0.618, 2.501, -13.542], [1.273, 4.28, -13.126], [-1.61, 8.105, -12.687], [-3.18, 3.531, -12.908], [3.098, 5.561, -11.128], [-3.234, 5.7, -10.898], [1.563, 2.814, -10.819], [-1.559, 0.926, -9.98], [-1.593, 6.412, -10.047], [0.056, 3.764, -10.065], [-5.01, 2.662, -10.879], [3.161, 3.606, -10.029], [1.471, 6.503, -9.934], [-6.371, 3.761, -10.053], [-3.216, 3.68, -10.37], [6.418, 5.506, -9.804], [0.009, 5.581, -10.874], [-1.439, 2.761, -10.737], [3.193, 3.716, -8.114], [1.542, 6.438, -8.049], [-6.286, 3.778, -8.007], [6.362, 5.517, -7.58], [-3.215, 3.673, -8.258], [-0.012, 5.52, -7.417], [-1.636, 2.779, -7.566], [3.155, 5.533, -7.405], [1.59, 2.826, -7.441], [-4.762, 2.765, -7.478], [-3.22, 5.472, -7.495], [-1.599, 6.313, -8.054], [-1.69, 0.981, -8.023], [-0.006, 3.696, -8.126], [-4.762, 2.752, -5.493], [-3.205, 5.509, -5.518], [-1.581, 2.771, -5.508], [-0.011, 5.518, -5.494], [0.007, -0.024, -5.476], [1.576, 2.756, -5.497], [3.188, 5.505, -5.479], [-6.37, 3.661, -4.903], [3.17, 3.656, -4.887], [-3.182, 3.677, -4.864], [-1.612, 6.431, -4.885], [-1.572, 0.92, -4.905], [0.01, 3.701, -4.856], [1.575, 6.432, -4.871], [-6.377, 3.682, -2.917], [3.188, 3.682, -2.917], [-3.188, 3.682, -2.917], [-1.594, 6.443, -2.917], [-1.594, 0.92, -2.917], [0.0, 3.682, -2.917], [1.594, 6.443, -2.917], [-4.783, 2.761, -2.277], [-3.188, 5.522, -2.277], [-1.594, 2.761, -2.277], [0.0, 5.522, -2.277], [0.0, 0.0, -2.277], [1.594, 2.761, -2.277], [3.188, 5.522, -2.277], [-4.783, 2.761, -0.32], [-3.188, 5.522, -0.32], [-1.594, 2.761, -0.32], [0.0, 5.522, -0.32], [0.0, 0.0, -0.32], [1.594, 2.761, -0.32], [3.188, 5.522, -0.32], [-6.377, 3.682, 0.32], [3.188, 3.682, 0.32], [-3.188, 3.682, 0.32], [-1.594, 6.443, 0.32], [-1.594, 0.92, 0.32], [0.0, 3.682, 0.32], [1.594, 6.443, 0.32], [-6.377, 3.682, 2.277], [3.188, 3.682, 2.277], [-3.188, 3.682, 2.277], [-1.594, 6.443, 2.277], [-1.594, 0.92, 2.277], [0.0, 3.682, 2.277], [1.594, 6.443, 2.277], [-4.783, 2.761, 2.917], [-3.188, 5.522, 2.917], [-1.594, 2.761, 2.917], [0.0, 5.522, 2.917], [0.0, 0.0, 2.917], [1.594, 2.761, 2.917], [3.188, 5.522, 2.917], [-4.781, 2.768, 4.866], [-3.189, 5.526, 4.861], [-1.594, 2.764, 4.874], [0.004, 5.522, 4.866], [-0.003, 0.002, 4.866], [1.595, 2.766, 4.862], [3.191, 5.525, 4.861], [-6.38, 3.688, 5.502], [3.188, 3.684, 5.505], [-3.193, 3.694, 5.502], [-1.595, 6.441, 5.503], [-1.599, 0.915, 5.502], [0.009, 3.684, 5.503], [1.599, 6.446, 5.502], [3.189, 3.685, 7.45], [1.596, 6.432, 7.45], [-1.607, 6.453, 7.45], [-6.364, 3.694, 7.451], [-3.179, 3.681, 7.461], [-1.596, 0.933, 7.461], [-0.007, 3.679, 7.462], [-1.595, 2.764, 8.07], [-0.014, 5.534, 8.079], [-7.958, 2.773, 8.079], [-4.783, 2.748, 8.081], [3.186, 5.507, 8.133], [-3.205, 5.536, 8.132], [1.612, 2.773, 8.132], [-0.033, 5.606, 10.011], [-7.887, 2.758, 10.011], [-4.831, 2.698, 10.014], [3.167, 5.5, 10.078], [-3.2, 5.56, 10.078], [1.629, 2.763, 10.078], [-1.61, 6.462, 10.733], [1.591, 6.426, 10.737], [-6.357, 3.696, 10.734], [-1.568, 0.646, 10.796], [0.227, 3.85, 10.796], [-3.442, 3.803, 10.796], [3.189, 3.685, 11.069], [-1.593, 2.766, 10.347], [5.076, 4.762, 12.452], [1.314, 4.781, 12.454], [-4.795, 4.282, 12.448], [2.776, 6.355, 14.257], [-2.263, 5.478, 14.26], [1.087, 2.0, 14.266], [0.006, 7.376, 14.894], [-1.589, 2.769, 14.725], [3.196, 3.69, 15.196], [-4.249, 3.64, 15.813], [0.49, 4.638, 15.802], [5.364, 5.554, 15.827], [2.681, 6.515, 16.897], [-2.072, 5.492, 16.899], [1.009, 1.83, 16.905], [3.204, 3.693, 17.966], [-1.589, 2.761, 17.838], [0.002, 7.379, 17.831], [-4.248, 3.696, 18.793], [5.322, 5.526, 18.821], [0.548, 4.611, 18.785], [2.632, 6.443, 19.842], [-2.083, 5.541, 19.85], [1.066, 1.85, 19.899], [3.209, 3.664, 20.793], [-1.583, 2.758, 20.802], [-0.004, 7.394, 20.786]]}, "structure_relaxed_in_r2scan": {"lattice_angstrom": [[6.377, 5.523, 0.0], [-7.971, 2.761, 0.0], [-0.953, 0.192, 37.325]], "species": ["Rh", "Rh", "Rh", "Y", "Y", "Y", "Rh", "Rh", "Rh", "Ga", "Y", "Y", "Y", "Ga", "Ga", "N", "N", "N", "Ga", "N", "N", "N", "N", "Ga", "Ga", "Ga", "Ga", "Ga", "Ga", "N", "Ga", "N", "N", "N", "N", "N", "N", "Ga", "Ga", "Ga", "Ga", "Ga", "Ga", "Ga", "Ga", "Ga", "Ga", "N", "N", "N", "N", "N", "N", "N", "Ga", "Ga", "Ga", "Ga", "Ga", "Ga", "Ga", "N", "N", "N", "N", "N", "N", "N", "Ga", "Ga", "Ga", "Ga", "Ga", "Ga", "Ga", "N", "N", "N", "N", "N", "N", "N", "Ga", "Ga", "Ga", "Ga", "Ga", "Ga", "Ga", "N", "N", "N", "N", "N", "N", "N", "Ga", "Ga", "Ga", "Ga", "Ga", "Ga", "Ga", "N", "N", "N", "N", "N", "N", "N", "Ga", "Ga", "Ga", "Ga", "Ga", "Ga", "Ga", "N", "N", "N", "N", "N", "N", "N", "Ga", "Ga", "Ga", "Ga", "Ga", "Ga", "N", "N", "N", "N", "N", "N", "N", "Y", "Y", "Y", "Y", "Rh", "Rh", "Rh", "Y", "Y", "Y", "Rh", "Rh", "Rh", "Y", "Y", "Y", "Rh", "Rh", "Rh", "Y", "Y", "Y", "Rh", "Rh", "Rh", "Y", "Y", "Y"], "cartesian_positions_angstrom": [[1.504, 4.343, -15.566], [-3.279, 3.482, -15.664], [-1.686, 8.062, -15.512], [-1.135, 5.246, -14.643], [3.602, 6.083, -14.584], [-5.922, 4.446, -14.461], [1.001, 6.818, -13.126], [-3.616, 6.15, -13.465], [-0.72, 2.231, -13.36], [1.189, 4.175, -13.077], [-1.57, 7.858, -12.695], [-3.204, 3.41, -12.906], [3.138, 5.549, -11.076], [-3.26, 5.604, -10.938], [1.579, 2.81, -10.825], [-1.565, 0.987, -9.936], [-1.617, 6.425, -10.102], [0.021, 3.745, -10.04], [-4.996, 2.619, -10.847], [3.177, 3.589, -10.015], [1.477, 6.465, -9.919], [-6.362, 3.748, -10.04], [-3.19, 3.625, -10.372], [6.386, 5.546, -9.839], [0.027, 5.56, -10.856], [-1.346, 2.68, -10.888], [3.189, 3.686, -8.124], [1.564, 6.436, -8.054], [-6.265, 3.755, -8.043], [6.393, 5.512, -7.572], [-3.187, 3.667, -8.304], [-0.008, 5.5, -7.41], [-1.617, 2.816, -7.476], [3.164, 5.509, -7.415], [1.594, 2.792, -7.426], [-4.73, 2.775, -7.467], [-3.207, 5.471, -7.499], [-1.595, 6.318, -8.08], [-1.693, 0.984, -8.009], [0.01, 3.687, -8.124], [-4.758, 2.768, -5.511], [-3.198, 5.501, -5.532], [-1.603, 2.784, -5.518], [-0.004, 5.518, -5.48], [0.005, -0.008, -5.531], [1.589, 2.77, -5.489], [3.184, 5.511, -5.482], [-6.376, 3.672, -4.892], [3.194, 3.67, -4.866], [-3.184, 3.684, -4.859], [-1.61, 6.444, -4.888], [-1.582, 0.926, -4.896], [-0.006, 3.68, -4.859], [1.593, 6.449, -4.867], [-6.377, 3.682, -2.917], [3.188, 3.682, -2.917], [-3.188, 3.682, -2.917], [-1.594, 6.443, -2.917], [-1.594, 0.92, -2.917], [0.0, 3.682, -2.917], [1.594, 6.443, -2.917], [-4.783, 2.761, -2.277], [-3.188, 5.522, -2.277], [-1.594, 2.761, -2.277], [0.0, 5.522, -2.277], [0.0, 0.0, -2.277], [1.594, 2.761, -2.277], [3.188, 5.522, -2.277], [-4.783, 2.761, -0.32], [-3.188, 5.522, -0.32], [-1.594, 2.761, -0.32], [0.0, 5.522, -0.32], [0.0, 0.0, -0.32], [1.594, 2.761, -0.32], [3.188, 5.522, -0.32], [-6.377, 3.682, 0.32], [3.188, 3.682, 0.32], [-3.188, 3.682, 0.32], [-1.594, 6.443, 0.32], [-1.594, 0.92, 0.32], [0.0, 3.682, 0.32], [1.594, 6.443, 0.32], [-6.377, 3.682, 2.277], [3.188, 3.682, 2.277], [-3.188, 3.682, 2.277], [-1.594, 6.443, 2.277], [-1.594, 0.92, 2.277], [0.0, 3.682, 2.277], [1.594, 6.443, 2.277], [-4.783, 2.761, 2.917], [-3.188, 5.522, 2.917], [-1.594, 2.761, 2.917], [0.0, 5.522, 2.917], [0.0, 0.0, 2.917], [1.594, 2.761, 2.917], [3.188, 5.522, 2.917], [-4.778, 2.763, 4.876], [-3.19, 5.519, 4.87], [-1.594, 2.761, 4.883], [-0.001, 5.518, 4.876], [-0.004, 0.003, 4.876], [1.592, 2.764, 4.87], [3.192, 5.524, 4.87], [-6.375, 3.686, 5.496], [3.188, 3.682, 5.498], [-3.188, 3.686, 5.511], [-1.598, 6.442, 5.496], [-1.598, 0.918, 5.511], [0.004, 3.68, 5.51], [1.597, 6.44, 5.496], [3.188, 3.682, 7.446], [1.596, 6.428, 7.448], [-1.608, 6.45, 7.448], [-6.365, 3.691, 7.448], [-3.172, 3.676, 7.48], [-1.598, 0.938, 7.481], [-0.014, 3.671, 7.479], [-1.594, 2.762, 8.111], [-0.013, 5.53, 8.062], [-7.958, 2.77, 8.062], [-4.783, 2.746, 8.063], [3.185, 5.504, 8.111], [-3.203, 5.535, 8.108], [1.612, 2.769, 8.11], [-0.026, 5.601, 10.003], [-7.89, 2.745, 10.004], [-4.84, 2.7, 10.005], [3.166, 5.494, 10.071], [-3.2, 5.557, 10.066], [1.629, 2.759, 10.069], [-1.604, 6.449, 10.716], [1.594, 6.433, 10.722], [-6.368, 3.69, 10.72], [-1.566, 0.626, 10.786], [0.243, 3.856, 10.792], [-3.457, 3.804, 10.783], [3.19, 3.68, 11.002], [-1.592, 2.762, 10.45], [5.092, 4.736, 12.458], [1.31, 4.821, 12.464], [-4.816, 4.283, 12.448], [2.811, 6.337, 14.265], [-2.286, 5.462, 14.243], [1.094, 2.027, 14.262], [-0.002, 7.388, 14.91], [-1.592, 2.781, 14.762], [3.194, 3.697, 15.192], [-4.272, 3.629, 15.794], [0.493, 4.671, 15.782], [5.382, 5.545, 15.82], [2.674, 6.507, 16.9], [-2.085, 5.498, 16.889], [1.018, 1.843, 16.911], [3.202, 3.687, 17.976], [-1.595, 2.777, 17.857], [-0.002, 7.379, 17.875], [-4.249, 3.678, 18.809], [5.326, 5.519, 18.828], [0.536, 4.616, 18.804], [2.642, 6.432, 19.845], [-2.079, 5.52, 19.837], [1.062, 1.822, 19.902], [3.206, 3.634, 20.773], [-1.578, 2.7, 20.805], [0.01, 7.374, 20.868]]}}], "notes_on_the_results": {"notes": ["in cell 1 one or more of the contact's atoms have at least four N neighbours, as in their nitride, which the mixed layer's thickness can miss; the barrier is that of this reacted interface", "in its cell the two crystals have mixed, so the interface isn't abrupt: the barrier there is that of the mixed layer found, and not of the contact's own crystal and face, and the interface energy includes the heat of that reaction, as far as this thin cell and short search let it go", "the search could add or remove atoms at the chemical potentials given, as if from a reservoir, and the interface energy includes what that gained; had the two crystals been their only source, with pure elements left over, the same cells would give 1.44 J/m², or less if those elements reacted in turn"]}, "run_times": ["structure search with the learned potential PET-MAD (165 atoms): 1,020 s on 16 vCPUs (AMD EPYC).", "r²SCAN relaxation in our DFT code (165 atoms): 435 s on 16 vCPUs (Intel Xeon).", "r²SCAN single point in our DFT code (165 atoms): 1,081 s on 16 vCPUs (Intel Xeon)."]}